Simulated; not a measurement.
{"formula": "Bi2S3", "space_group": "R-3c", "property": "Bader charges", "method": {"name": "r²SCAN+rVV10, with Bader's analysis of the density", "program": "our DFT code", "known_error": "In our tests on over 100 crystals, our DFT code's and VASP's mean charges of an element differed by 0.01 e in the median, and by about 0.3 e at most, in perchlorates, where our DFT code's match a calculation with all the electrons."}, "notes": ["A Bader charge is not an oxidation state: in a salt it's usually smaller, and in an alloy it also counts how the atoms share the space.", "Our own script averages the atoms' charges, and gives any maximum of the density on a bond between two like atoms of a non-metal or metalloid to those atoms.", "The values leave out spin–orbit coupling.", "The remaining notes are on the crystal's structure and ground state.", "Without spin–orbit coupling, the gap in r²SCAN+rVV10 of a compound of Pb, Bi or Po can be far wider than the real one, as it is in PbTe and Bi₂Te₃.", "With spin–orbit coupling a gap in r²SCAN+rVV10 is usually too narrow, so it needn't be nearer the real one than the gap without."], "structure": {"cell": {"a": 7.13, "c": 18.655}, "sites": [["Bi", "12c", 0, 0, 0.1493], ["S", "18e", 0.2929, 0, 0.25]], "relaxed_in": "r²SCAN+rVV10", "starting_structure": "a calculated one from the Open Quantum Materials Database"}, "values": {"mean_charges_e": {"Bi": 1.42, "S": -0.95}, "mean_basin_volumes_Å3": {"Bi": 22.8, "S": 30.4}}, "ground_state": {"method": "r²SCAN+rVV10", "program": "our DFT code", "energy_above_hull_meV_per_atom": 62, "magnetic_order": "none"}, "notes_on_the_results": {"notes": ["The remaining notes are on the crystal's structure and ground state.", "The crystal lies 62 meV per atom above another structure of this formula, a measured one (COD 9003474) in space group Pnma."]}, "run_times": {"this_property": ["Our DFT code, r²SCAN+rVV10 single point with Bader charges (10 atoms, 162 k-points): 20 s on 4 vCPUs (AMD EPYC)."]}}